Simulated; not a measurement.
{"formula": "GaN", "crystal": "GaN", "space_group": "P6_3mc", "property": "how much a point defect lowers the lattice thermal conductivity", "of": {"defect": "As between the atoms", "charge": 3, "unpaired_electrons": 0, "masses_amu": {"As": 74.9}, "1e20_per_cm3_as_percent_of_the_atoms": 0.11}, "series": ["Defects between the atoms in GaN, at a charge of +3, as scatterers of heat", "As between the atoms in GaN, at each charge, as a scatterer of heat", "As between the atoms in different crystals, at a charge of +3, as a scatterer of heat"], "method": {"programs": "VASP 6.6.1 for the forces, phono3py 4.13 for three-phonon scattering and the Boltzmann equation, FourPhonon 1.3 for four-phonon scattering, and our own scripts for the sum over the three lowest branches, isotope scattering (by Tamura's formula), relaxations, force constants and T-matrix", "steps": ["The defect's spin and starting structure were taken from a separate search of ours in VASP, among several structures.", "It was relaxed in r²SCAN in supercells of 72 and 192 sites, and from r²SCAN's structure in HSE06 and in PBEsol in 72, each at that method's own lattice constants, in a uniform background charge. Since one k-point can distort a defect in the small supercell, r²SCAN relaxed it there with 3 symmetric ones, and the force that one alone then leaves was taken out of the other two methods' relaxations. Its distances and stretching constants are given for the large supercell in r²SCAN, and for the small one in the other two.", "In each of those, force constants were calculated for the guest and its first neighbours, and for any far-moved or spin-bearing atoms and their neighbours, by moves of ±0.02 Å, with symmetry used for equivalent atoms. In r²SCAN's small supercell that was done for the nearest 18 atoms, out to about the second neighbours, and every method takes the outer ones' part from there. HSE06 and PBEsol take the change from the small supercell to the large one from r²SCAN. Further out, to about 9 Å, the change in the force constants comes from the defect's strain and the pure crystal's third-order constants.", "Each phonon's rate of scattering is the T-matrix's, which holds to all orders for one defect in an endless crystal (after Mingo and others, 2010). It's averaged over the defect's orientations, multiplied by the concentration, and added to the phonon's other rates. A rate that is given for a frequency is a weighted mean over the phonons within about 12% of it, each scaled to it as the fourth power (or within about 20% and as the square, for the pure crystal's). So near a sharp resonance it can be far from the rate at that very frequency. Mass and bonds interfere, so their separate parts don't add up to the whole. A resonance here is a frequency at which one scattering channel's phase shift rises through an odd multiple of π/2, where that channel scatters as strongly as it can. It may be sharp or very broad, and is counted only if the shift goes on by at least 0.1π before it falls back. The shifts are found with the crystal's spectrum smoothed over about 0.2% of its highest frequency, so a resonance that needs a sharper feature of that spectrum, such as a flat band's edge, isn't counted. In 200 tests on coarser grids of frequencies and wavevectors, 96% gave the same result within 3%. In the others the lowest resonance moved by up to 60%, or was found on only one grid.", "The pure crystal was relaxed in each method, at 0 K and with no thermal expansion. HSE06's was relaxed in r²SCAN with the hybrid's change in the forces and stress added, as found in a supercell of 72 atoms.", "Its harmonic force constants come from moving each atom by ±0.02 Å, in r²SCAN in a supercell of 192 atoms. HSE06's and PBEsol's are those, plus the method's own difference from r²SCAN in 72 atoms. Each supercell has one k-point, away from Γ, and a cutoff of 420 eV. The dipoles' long-range part has VASP's Born charges in PBEsol, and the electronic permittivity in r²SCAN from our DFT code. It's multiplied by 1.05 in HSE06 and 0.91 in PBEsol, as fitted to their distant force constants.", "Its third- and fourth-order constants were fitted to the forces in small, randomly shaken supercells, in r²SCAN and in PBEsol. HSE06 has no fit of its own. It takes r²SCAN's, with the third order multiplied by 0.99, the ratio of the two methods' cubic forces in one shaken supercell.", "The conductivity is the lattice's alone, with three-phonon, four-phonon and natural isotope scattering, and is a mean over directions unless one is named. Relaxation times were summed over a mesh of 10,935 wavevectors, except in the three lowest branches, which our own script summed over 6,000 distinct ones that crowd towards Γ. There the three- and four-phonon rates are interpolated, with the three-phonon ones near Γ calculated on meshes two and four times as fine. For longer waves than were calculated, both are taken to fall as the square of the frequency. What the full solution of the Boltzmann equation adds to the relaxation times' result was taken from a mesh of 2,025 wavevectors, and the tunnelling between branches was added."], "known_error": "This method missed our pass mark against measurements at 300 K. For 11 impurities that give few free carriers, r²SCAN's added thermal resistivity is typically off by a factor of 1.6, either way, where the mark was 1.5. The worst three are off by 2.5 to 3, and the conductivity itself typically by 22%. Of 21 pairs of their samples that differ clearly, 15 are in the right order. A twelfth impurity gave no result. No interstitial is in that check. It's much worse for dopants that give free carriers. For five in Si, 3C-SiC and GaN, the measured added resistivity is typically four times r²SCAN's, and can be far more, probably because the carriers' own scattering is left out. So these values aren't those of a crystal with that many free carriers. The change in the force constants is cut off beyond the nearest atoms, in every method alike. Against r²SCAN's own forces for a frozen sound wave, on ten dopants, that put the bonds' part of the scattering off by about 10% in the middle of the acoustic band, and by a typical factor of 1.5 (2.7 at worst) at the lowest frequencies tested, either way. Against published calculations of 12 defects, r²SCAN's added resistivity is within 40% for nine. For three shallow dopants it's about two to four times smaller than theirs, which we haven't explained."}, "results": {"r²SCAN": {"mean_conductivity_at_300_K_without_free_carriers_W_per_m_K": {"pure": 236, "1e17 per cm³": 235, "1e18 per cm³": 223, "1e19 per cm³": 163, "1e20 per cm³": 64.3, "1e21 per cm³": 20.9}, "defects_per_cm3_that_lower_it_by": {"a tenth": 2e+18, "half": 2.7e+19}, "with_1e20_defects_per_cm3": {"fall_at_300_K_percent": 73, "added_thermal_resistivity_at_300_K_m_K_per_kW": 11, "conductivity_at_300_K_with_part_of_the_scattering_W_per_m_K": {"the change of the bonds alone, as if the guest had no mass": 63.2}, "other_conductivities_W_per_m_K": {"across c, at 300 K": {"pure": 234, "with_defects": 66.5}, "along c, at 300 K": {"pure": 241, "with_defects": 60.1}, "at 200 K": {"pure": 388, "with_defects": 84.8}, "at 400 K": {"pure": 169, "with_defects": 53.8}, "at 600 K": {"pure": 106, "with_defects": 42.0}, "with boundaries that limit free paths to 20 nm, at 300 K": {"pure": 21.3, "with_defects": 12.9}, "with boundaries that limit free paths to 100 nm, at 300 K": {"pure": 61.5, "with_defects": 23.5}, "with boundaries that limit free paths to 1000 nm, at 300 K": {"pure": 147, "with_defects": 37.0}}, "below_which_half_of_the_heat_is_carried_by_relaxation_times_at_300_K": {"frequency_THz": {"pure": 3.5}, "free_path_nm": {"pure": 350}}, "mean_scattering_rates_of_phonons_at_300_K_per_ns": {"1 THz": {"by_the_defects": 0.57, "by_their_bonds_alone": 0.41, "in_the_pure_crystal": 1.3}, "1.5 THz": {"by_the_defects": 39, "by_their_bonds_alone": 4.7, "in_the_pure_crystal": 2.2}, "2 THz": {"by_the_defects": 18, "by_their_bonds_alone": 140, "in_the_pure_crystal": 3.9}, "3 THz": {"by_the_defects": 69, "by_their_bonds_alone": 85, "in_the_pure_crystal": 12}, "4 THz": {"by_the_defects": 140, "by_their_bonds_alone": 140, "in_the_pure_crystal": 30}, "6 THz": {"by_the_defects": 140, "by_their_bonds_alone": 150, "in_the_pure_crystal": 27}}}, "the_guest's_neighbours": [{"to": "1 N", "distance_Å": 1.79, "stretching_constant_eV_per_Å2": 19.9}, {"to": "1 N", "distance_Å": 2.03, "stretching_constant_eV_per_Å2": 3.3}, {"to": "1 N", "distance_Å": 2.18, "stretching_constant_eV_per_Å2": 0.4}, {"to": "1 Ga", "distance_Å": 2.48, "stretching_constant_eV_per_Å2": 8.5}, {"to": "1 Ga", "distance_Å": 2.51, "stretching_constant_eV_per_Å2": 7.4}, {"to": "1 N", "distance_Å": 2.51, "stretching_constant_eV_per_Å2": 0.0}, {"to": "1 Ga", "distance_Å": 2.54, "stretching_constant_eV_per_Å2": 8.4}], "principal_stiffnesses_against_moving_that_atom_alone_eV_per_Å2": {"As": [12.0, 16.8, 31.4]}}, "HSE06": {"mean_conductivity_at_300_K_without_free_carriers_W_per_m_K": {"pure": 234, "1e17 per cm³": 233, "1e18 per cm³": 225, "1e19 per cm³": 174, "1e20 per cm³": 81.5, "1e21 per cm³": 30.5}, "defects_per_cm3_that_lower_it_by": {"a tenth": 2.8e+18, "half": 3.9e+19}, "with_1e20_defects_per_cm3": {"fall_at_300_K_percent": 65, "added_thermal_resistivity_at_300_K_m_K_per_kW": 8.0, "conductivity_at_300_K_with_part_of_the_scattering_W_per_m_K": {"the change of the bonds alone, as if the guest had no mass": 84.2}, "other_conductivities_W_per_m_K": {"across c, at 300 K": {"pure": 235, "with_defects": 84.0}, "along c, at 300 K": {"pure": 234, "with_defects": 76.6}, "at 200 K": {"pure": 390, "with_defects": 116}, "at 400 K": {"pure": 167, "with_defects": 64.9}, "at 600 K": {"pure": 104, "with_defects": 48.0}, "with boundaries that limit free paths to 20 nm, at 300 K": {"pure": 21.5, "with_defects": 12.9}, "with boundaries that limit free paths to 100 nm, at 300 K": {"pure": 60.9, "with_defects": 23.4}, "with boundaries that limit free paths to 1000 nm, at 300 K": {"pure": 144, "with_defects": 40.6}}, "below_which_half_of_the_heat_is_carried_by_relaxation_times_at_300_K": {"frequency_THz": {"pure": 3.4}, "free_path_nm": {"pure": 370}}, "mean_scattering_rates_of_phonons_at_300_K_per_ns": {"1 THz": {"by_the_defects": 0.18, "by_their_bonds_alone": 0.13, "in_the_pure_crystal": 1.2}, "1.5 THz": {"by_the_defects": 1.2, "by_their_bonds_alone": 0.92}, "2 THz": {"by_the_defects": 7.2, "by_their_bonds_alone": 5.2, "in_the_pure_crystal": 3.9}, "3 THz": {"by_the_defects": 120, "by_their_bonds_alone": 72, "in_the_pure_crystal": 12}, "4 THz": {"by_the_defects": 150, "by_their_bonds_alone": 160, "in_the_pure_crystal": 30}, "6 THz": {"by_the_defects": 150, "by_their_bonds_alone": 160, "in_the_pure_crystal": 29}}}, "lowest_resonance": {"frequency_THz": 2.5}, "the_guest's_neighbours": [{"to": "1 N", "distance_Å": 1.8, "stretching_constant_eV_per_Å2": 18.8}, {"to": "1 N", "distance_Å": 1.97, "stretching_constant_eV_per_Å2": 5.7}, {"to": "1 N"}, {"to": "1 Ga", "distance_Å": 2.45, "stretching_constant_eV_per_Å2": 9.6}, {"to": "1 Ga", "distance_Å": 2.5, "stretching_constant_eV_per_Å2": 8.2}, {"to": "1 Ga", "distance_Å": 2.53, "stretching_constant_eV_per_Å2": 9.0}, {"to": "1 N", "distance_Å": 2.57, "stretching_constant_eV_per_Å2": 0.2}], "principal_stiffnesses_against_moving_that_atom_alone_eV_per_Å2": {"As": [14.4, 20.3, 33.1]}}, "PBEsol": {"mean_conductivity_at_300_K_without_free_carriers_W_per_m_K": {"pure": 221, "1e17 per cm³": 219, "1e18 per cm³": 210, "1e19 per cm³": 160, "1e20 per cm³": 61.1, "1e21 per cm³": 11.1}, "defects_per_cm3_that_lower_it_by": {"a tenth": 2.5e+18, "half": 3.1e+19}, "with_1e20_defects_per_cm3": {"fall_at_300_K_percent": 72, "added_thermal_resistivity_at_300_K_m_K_per_kW": 12, "conductivity_at_300_K_with_part_of_the_scattering_W_per_m_K": {"the change of the bonds alone, as if the guest had no mass": 52.5}, "other_conductivities_W_per_m_K": {"across c, at 300 K": {"pure": 220, "with_defects": 63.8}, "along c, at 300 K": {"pure": 223, "with_defects": 55.6}, "at 200 K": {"pure": 367, "with_defects": 73.3}, "at 400 K": {"pure": 157, "with_defects": 52.5}, "at 600 K": {"pure": 97.0, "with_defects": 41.3}, "with boundaries that limit free paths to 20 nm, at 300 K": {"pure": 20.6, "with_defects": 12.7}, "with boundaries that limit free paths to 100 nm, at 300 K": {"pure": 58.6, "with_defects": 23.8}, "with boundaries that limit free paths to 1000 nm, at 300 K": {"pure": 138, "with_defects": 40.1}}, "below_which_half_of_the_heat_is_carried_by_relaxation_times_at_300_K": {"frequency_THz": {"pure": 3.4}, "free_path_nm": {"pure": 350}}, "mean_scattering_rates_of_phonons_at_300_K_per_ns": {"1 THz": {"in_the_pure_crystal": 1.3}, "1.5 THz": {"in_the_pure_crystal": 2.4}, "2 THz": {"by_the_defects": 71, "by_their_bonds_alone": 7.8, "in_the_pure_crystal": 4.1}, "3 THz": {"by_the_defects": 79, "by_their_bonds_alone": 46, "in_the_pure_crystal": 13}, "4 THz": {"by_the_defects": 140, "by_their_bonds_alone": 140, "in_the_pure_crystal": 33}, "6 THz": {"by_the_defects": 140, "by_their_bonds_alone": 150, "in_the_pure_crystal": 29}}}, "lowest_resonance": {"frequency_THz": 0.31}, "the_guest's_neighbours": [{"to": "1 N", "distance_Å": 1.81, "stretching_constant_eV_per_Å2": 17.7}, {"to": "1 N", "distance_Å": 2.09, "stretching_constant_eV_per_Å2": 2.3}, {"to": "1 N", "distance_Å": 2.27, "stretching_constant_eV_per_Å2": 0.2}, {"to": "1 N", "distance_Å": 2.4, "stretching_constant_eV_per_Å2": -0.2}, {"to": "2 Ga", "distance_Å": 2.49, "stretching_constant_eV_per_Å2": 8.1}, {"to": "1 Ga", "distance_Å": 2.55, "stretching_constant_eV_per_Å2": 8.2}, {"to": "1 Ga", "distance_Å": 2.56, "stretching_constant_eV_per_Å2": 6.4}], "principal_stiffnesses_against_moving_that_atom_alone_eV_per_Å2": {"As": [11.3, 14.7, 29.2]}}}, "structure": {"host": {"cell_in_Å": {"r²SCAN": {"a": 3.189, "c": 5.193}, "HSE06": {"a": 3.184, "c": 5.18}, "PBEsol": {"a": 3.181, "c": 5.182}}, "sites_in_r²SCAN": [["Ga", "2b", 0.3333, 0.6667, 0.0], ["N", "2b", 0.3333, 0.6667, 0.3768]], "starting_structure": "a calculated one from the Materials Project"}, "the_guest's_place_in_r²SCAN_as_fractions_of_the_cell": [0.159, 0.172, 0.198], "nearby_atoms_in_r²SCAN_in_Å_from_the_guest_with_x_along_a_and_y_in_the_plane_of_a_and_b": [["As", 0.0, 0.0, 0.0], ["N", -0.13, 1.3, 1.22], ["N", 1.3, -1.27, 0.89], ["N", 1.37, 0.44, -1.64], ["Ga", 1.46, -1.58, -1.23], ["Ga", -0.32, 1.48, -2.0], ["N", -1.86, -1.39, 0.95], ["Ga", 1.63, 0.53, 1.87], ["Ga", -1.88, -1.44, -1.08], ["Ga", -1.98, 0.42, 1.74], ["N", -1.92, 0.43, -1.81], ["Ga", -0.28, -2.37, 1.63], ["N", -0.24, -2.35, -1.7], ["Ga", 2.99, 1.39, -1.0], ["N", 3.02, 1.4, 0.95]]}, "notes": {"on all the methods": ["These values are for this defect alone, spread at random, with no clusters or precipitates. The higher concentrations may be far more than the crystal can dissolve.", "A charged defect comes with free carriers or with other defects that balance its charge, and their own scattering is left out, as is any heat that carriers conduct. For a shallow dopant, the free carriers can scatter more than the dopant does.", "The charge's pull on the ions is included only within the supercell. In 16 tests in r²SCAN, carrying it on to 11 Å by Coulomb's law typically raised the added resistivity by about 10% (from −4 to +21%), so it's probably a little low here, unless other charges screen that pull. The rates at the lowest frequencies typically rose by half, and at most nearly threefold, while some others fell. In 56 more tests it moved the lowest resonance by over 10% in about a tenth, and at most by a factor of two.", "Spin–orbit coupling is left out.", "In r²SCAN, the added resistivity at 1e20 per cm³ changes by 2.1% without the finest mesh of wavevectors, by relaxation times, and by 2.7% if the second neighbours' own force constants come from the strain alone.", "The pure crystal's own force constants and scattering rates were calculated once beforehand, in 599 core-hours, which the runs below leave out.", "VASP prints its BRMIX warning once in a charged cell's first, rough run, since that starts from neutral atoms' density. That one is harmless."], "on PBEsol": ["The guest is held so loosely that it would move by 0.58 Å (root mean square) along its softest direction at 300 K, against 0.06 Å in the pure crystal. Harmonic force constants describe that poorly, so these values are rough."]}, "run_times": ["r²SCAN relaxation in VASP, 4 runs (73 to 193 atoms): 659 to 5,090 s each on 32 vCPUs (AMD EPYC).", "r²SCAN relaxation in VASP (73 atoms): 184 s on 16 vCPUs (Intel Xeon).", "r²SCAN force constants in VASP, 5 runs (73 atoms): 896 to 2,991 s each on 16 vCPUs (AMD EPYC, Intel Xeon).", "the change in the force constants, and the supercell's stability, 4 runs: 2 s each on 4 vCPUs (AMD EPYC).", "r²SCAN force constants in VASP, 15 runs (193 atoms): 2,590 to 5,362 s each on 32 vCPUs (AMD EPYC, Intel Xeon).", "the T-matrix, and the Boltzmann equation in phono3py, 3 runs: 238 to 279 s each on 16 vCPUs (AMD EPYC).", "the scattering's phase shifts, for any resonances, 3 runs: 66 to 99 s each on 16 vCPUs (AMD EPYC).", "HSE06 relaxation in VASP, 2 runs (73 atoms): 561 to 1,703 s each on 32 vCPUs (AMD EPYC).", "HSE06 force constants in VASP, 15 runs (73 atoms): 1,215 to 2,805 s each on 32 vCPUs (AMD EPYC, Intel Xeon).", "PBEsol relaxation in VASP (73 atoms): 420 s on 16 vCPUs (Intel Xeon).", "PBEsol force constants in VASP, 2 runs (73 atoms): 1,038 to 2,611 s each on 16 vCPUs (AMD EPYC, Intel Xeon)."]}